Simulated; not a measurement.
{"formula": "Zr5Ti", "space_group": "Amm2", "property": "optical response and colour of a metal", "method": {"name": "r²SCAN", "program": "dft", "known_error": "In our tests on 21 metals, its reflectance near 633 nm missed the measured one by 4 percentage points in the median, but by 19 to 28 in copper, TiN and AuAl₂, and in an earlier test by 38 in VN."}, "notes": ["The spectrum is that of independent particles, without local fields or spin–orbit coupling. The free electrons' damping isn't calculated, but taken as 0.1 eV. The transitions between bands are smeared by 0.1 eV, and their lifetimes, which would smooth peaks and dips, are left out.", "A reflectance is a flat surface's at normal incidence, and the colour is that of its mirror reflection in daylight. They and ε are means over polarisations. The film is free-standing and has that mean ε, and the sunlight is AM1.5G. The sphere is far smaller than the wavelength, and a value for a range is a mean over photon energy.", "The lowest plasmon is taken as the first energy at which ε₁ rises through zero with an ε₂ under 2, or under 5 if that zero is sharp. The strongest peak of energy loss can lie far higher. Over 8 eV ε₁ often grazes zero, so the plasmon can be many eV wide, and another zero could have counted. Its energy hasn't been tested against measurement."], "caution": "The crystal's structure or ground state is in some doubt; see the notes after the results.", "structure": {"cell": {"a": 5.066, "b": 3.208, "c": 16.598}, "sites": [["Zr", "2a", 0, 0, 0], ["Zr", "2a", 0, 0, 0.3298], ["Zr", "2a", 0, 0, 0.6607], ["Zr", "2b", 0.5, 0, 0.2141], ["Zr", "2b", 0.5, 0, 0.888], ["Ti", "2b", 0.5, 0, 0.5525]], "relaxed_in": "r²SCAN", "starting_structure": "a calculated one from the Alexandria database"}, "values": {"unscreened_plasma_energy_of_free_electrons_eV": 3.48, "least_unscreened_plasma_energy_over_polarisations_eV": 2.92, "polarisation_of_plasmon_and_onset": "along a", "lowest_plasmon_eV": 9.49, "interband_onset_eV": null, "reflectance_percent": {"450 nm": 62, "550 nm": 63, "633 nm": 64, "650 nm": 63}, "permittivity_at_633_nm": {"ε1": -4.6, "ε2": 30}, "interband_ε2": {"0.5 eV": 48, "0.75 eV": 61, "1 eV": 48, "1.25 eV": 42, "1.5 eV": 37, "2 eV": 29, "3 eV": 15, "5 eV": 7.8}, "plasmonic_quality_−ε1/ε2_at_633_nm": 0.15, "colour_CIELAB": {"L*": 83, "a*": 0, "b*": 1, "C*": 1}, "sunlight_absorbed_by_an_opaque_piece_percent": 37, "daylight_through_a_10_nm_film_percent": 16, "width_of_hyperbolic_range_eV": 0.0, "absorption_of_a_small_sphere_in_water_um2_per_um3": {"400 to 700 nm": 12, "700 to 1350 nm": 3.6}, "mean_interband_ε2_from_800_to_2500_nm": 48}, "ground_state": {"method": "r²SCAN", "program": "dft", "energy_above_hull_meV_per_atom": 47, "magnetic_order": "none"}, "notes_on_the_results": {"notes": ["The free electrons' plasma energy is 3.48 eV (3.7 along a, 3.7 along b and 2.9 along c). The plasmon is given for light polarised along a, where the crystal conducts best. That polarisation's ε₁ first rises through zero at 0.40 eV, but with an ε₂ of 79 that is too damped to count as a plasmon. The lowest zero that is sharp, or has little loss, is the plasmon at 9.49 eV. By axis, the lowest plasmons are: none under 8 eV (a zero at 0.40 eV is too damped) along a, 7.79 eV (a zero at 0.56 eV is too damped) along b and 7.86 eV (a zero at 0.57 eV is too damped) along c.", "For light polarised along a, the ε₂ of the transitions between bands is already over 1 at 0.3 eV, the lowest energy that is looked at, so no onset is given. A clear window, in which it stays under 1 just above the plasmon, is looked for only where the plasmon lies under 5 eV.", "At 633 nm, by axis, ε is −19 + 31i along a, 3.0 + 31i along b and 2.4 + 30i along c. Depending on the polarisation, it reflects 73% along a, 59% along b and 59% along c, a contrast of 14 points.", "The absorption of a small sphere of it in water has no strong, clear peak between 0.5 and 5 eV, but rises to 66 μm² per μm³ by 5 eV. The sphere's plasmon needs ε₁ near −3.5 and a small ε₂.", "From 1.47 eV to 2.15 eV, ε₁ is negative for one polarisation and positive for another, and that is the widest of several such stretches. But to count as hyperbolic it has to be larger in size than ε₂ in both, and no such range is 0.05 eV wide. Within that stretch it comes nearest at 1.76 eV, where ε is −16 + 44i along a, 5.6 + 28i along b and 3.4 + 29i along c.", "The remaining notes are on the crystal's structure and ground state.", "Another structure of this formula, one from Alexandria in space group P-62m, lies 10 meV per atom below the crystal."]}, "run_times": {"this_property": ["r²SCAN single point with independent-particle optics (6 atoms, 450 k-points, 225-point k-mesh for the optics, 107 bands, k·p interpolation between the k-points): 53 s on 4 vCPUs (AMD EPYC)."]}}